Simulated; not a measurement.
{"formula": "SrTaO3", "space_group": "Pnma", "property": "lattice thermal conductivity", "of": {"temperature_K": 300}, "method": {"name": "the phonons' Boltzmann equation with three-phonon, four-phonon and isotope scattering but none by electrons, and wave-like tunnelling between branches, on forces from r²SCAN", "program": "The DFT code, phono3py 4.13 and FourPhonon 1.3, with our own scripts for the force constants", "known_error": "In our test on six metals, against the lattice's part in published calculations that have the electrons' scattering, three came within 15% and three were about 2 to 4 times too high, and four carbides and nitrides that we checked for their high values were 4 to 9 times too high."}, "notes": ["The crystal is taken as perfectly ordered, and any mixing of its elements on one kind of site, as in a solid solution, would usually lower the conductivity, and greatly if their masses differ widely.", "The conductivity is a mean over directions, for the perfect lattice as it is at 0 K, whether or not that survives to this temperature.", "The force constants were fitted to the forces in 70 randomly displaced supercells, without the long-range forces of Born charges, which need a gap.", "In r²SCAN the crystal has no gap, or one of under 0.1 eV. Heat that electrons carry, which is most of a good metal's, is left out, and so is their scattering of phonons. In our test, InAs, InSb and black phosphorus, whose calculated gaps are under 0.1 eV, came within 13% of their measured conductivities. Cu, TiC and θ-TaN came within 15% of the lattice's part in published calculations that have that scattering, but W was 4 times as high. Al was about 2 to 3.5 times as high as published even without it. TiN, HfN, TaC and NbC, which were checked for their high values, were 4 to 9 times as high as published lattice parts.", "The strongest bonds set the cubic forces' share, which says little of a loosely held atom.", "The carriers' medians are weighted by the heat that each mode carries, and that of the free path needn't be the product of the other two. These medians follow whichever modes still carry the heat, so more scattering can raise them.", "Branches are counted from the lowest at each wavevector.", "The phonons' mesh has 405 wavevectors, and a listed mode's share of the heat is that of all its equivalent wavevectors together. The modes nearest Γ also stand for the longer waves that the mesh misses, so their shares, and those of the lowest frequencies, depend on the mesh. The four-phonon rates are sampled at random, so the lifetime and share of a mode that is scattered mostly that way can be far off.", "Tunnelling between branches is in the conductivity, and is left out of the shares of the heat and of the medians.", "An element's sites are numbered in the order in which the structure lists them.", "The heat capacity and the diffusivity too are the vibrations' alone.", "The supercells' electrons are smeared by 0.2 eV, which weakens any anomaly that comes from the Fermi surface.", "Wavevectors q are in the reciprocal axes of the conventional cell.", "The values leave out spin–orbit coupling."], "caution": "Some of these results are doubtful; see the notes after them.", "values": {"conductivity_W_per_m_K": 5.9, "conductivity_by_axis_W_per_m_K": {"a": 5.8, "b": 6.0, "c": 5.9}, "isotopically_pure_conductivity_W_per_m_K": 5.9, "conductivity_in_100_nm_grains_W_per_m_K": 5.2, "conductivity_by_axis_within_one_100_nm_grain_W_per_m_K": {"a": 5.2, "b": 5.4, "c": 5.2}, "frequency_below_which_heat_is_carried_in_100_nm_grains_cm-1": {"50%": 140, "90%": 376}, "percent_of_heat_by_the_lowest_three_branches_in_100_nm_grains": 25, "lattice_thermal_diffusivity_mm2_per_s": 2.3, "isochoric_heat_capacity_MJ_per_m3_K": 2.58, "heat_carriers": {"median_free_path_nm": 5.6, "median_speed_km_per_s": 2.6, "median_lifetime_ps": 2.7, "percent_of_heat_capacity_that_carries_half_the_heat": 7.9}, "frequency_below_which_heat_is_carried_cm-1": {"50%": 134, "90%": 368}, "percent_of_heat_by_frequency_cm-1": {"0 to 100": 37, "100 to 200": 34, "200 to 300": 13, "300 to 400": 9, "400 to 500": 1, "500 to 600": 0, "over 600": 5}, "percent_of_heat_by_branch": {"1": 14, "2": 11, "3": 5, "4": 2, "5": 3, "6": 1, "7 to 60": 64}, "modes_that_carry_the_most_heat": [{"branch": 3, "at": "q = (0, 0, 1/9)", "equivalent_wavevectors": 2, "frequency_cm-1": 38, "speed_km_per_s": 5.7, "lifetime_ps": 15, "percent_of_heat": 1.2}, {"branch": 5, "at": "q = (1/9, 1/5, 1/9)", "equivalent_wavevectors": 8, "frequency_cm-1": 74, "speed_km_per_s": 4.6, "lifetime_ps": 6.2, "percent_of_heat": 1.1}, {"branch": 3, "at": "q = (1/9, 0, 0)", "equivalent_wavevectors": 2, "frequency_cm-1": 39, "speed_km_per_s": 5.8, "lifetime_ps": 13, "percent_of_heat": 1.1}, {"branch": 1, "at": "q = (1/9, 1/5, 0)", "equivalent_wavevectors": 4, "frequency_cm-1": 35, "speed_km_per_s": 3.5, "lifetime_ps": 17, "percent_of_heat": 1.0}, {"branch": 1, "at": "q = (0, 1/5, 1/9)", "equivalent_wavevectors": 4, "frequency_cm-1": 35, "speed_km_per_s": 3.4, "lifetime_ps": 17, "percent_of_heat": 1.0}, {"branch": 1, "at": "q = (1/9, 1/5, 1/9)", "equivalent_wavevectors": 8, "frequency_cm-1": 34, "speed_km_per_s": 2.7, "lifetime_ps": 14, "percent_of_heat": 0.9}, {"branch": 2, "at": "q = (0, 1/5, 1/9)", "equivalent_wavevectors": 4, "frequency_cm-1": 36, "speed_km_per_s": 3.4, "lifetime_ps": 14, "percent_of_heat": 0.8}, {"branch": 2, "at": "q = (1/9, 1/5, 1/9)", "equivalent_wavevectors": 8, "frequency_cm-1": 46, "speed_km_per_s": 3.4, "lifetime_ps": 7.7, "percent_of_heat": 0.8}], "heat_capacity_weighted_anharmonic_linewidth_percent_of_frequency": 2.0, "cubic_forces_at_classical_thermal_displacements_percent_of_harmonic": 14, "four_phonon_percent_of_heat_carrying_phonons_scattering": 17, "tunnelling_percent_of_conductivity": 9}, "structure": {"cell": {"a": 5.68, "b": 8.082, "c": 5.686}, "sites": [["Sr", "4c", 0.005, 0.25, 0.4997], ["Ta", "4a", 0, 0, 0], ["O", "4c", 0.4988, 0.25, 0.4864], ["O", "8d", 0.2256, 0.5068, 0.2743]], "relaxed_in": "r²SCAN", "starting_structure": "a calculated one from the Open Quantum Materials Database"}, "ground_state": {"method": "r²SCAN", "program": "dft", "energy_above_hull_meV_per_atom": 72, "magnetic_order": "none"}, "notes_on_the_results": {"notes": ["The conductivity would be 24% higher without four-phonon scattering, and 2% lower in the relaxation-time approximation.", "Our own correction for the longest sound waves, which phono3py's mesh samples poorly, gives 5% of the conductivity.", "The grains' walls are taken to scatter every phonon. The conductivity in grains includes 0.51 W/(m K) of tunnelling, which was calculated again with the walls' scattering added to the modes' widths. The values by axis within one grain include tunnelling.", "Tunnelling isn't calculated again for the mean values without four-phonon scattering and with one isotope of each element, but is held at 0.51 W/(m K).", "By the fitted force constants, the lowest optical mode at Γ is 39 cm⁻¹, with 67% of its kinetic energy on O (34% on O1 and 34% on O2) and 33% on Sr; and the lowest mode of the waves that double the cell, at q = (0, 1/2, 0), is 55 cm⁻¹, moving the atoms mostly along a, with 47% of its kinetic energy on Ta, 43% on Sr and 10% on O. Under 40 cm⁻¹ the fit can be off by tens of cm⁻¹, and can hide a weak instability. A mode can be low because its atoms are heavy, so these shares needn't show which atom is held most loosely. But a separate calculation by frozen waves gave 17 cm⁻¹ for the lowest optical mode at Γ. So at least one of the two calculations is off there, and the conductivity may be too.", "In its harmonic spectrum, by frozen waves, a mode at Γ or on the zone's boundary is too soft, beside the calculation's noise, to be sure of its frequency or that it's real."]}, "run_times": {"this_property": ["Drawing of randomly displaced supercells: 2 s on 4 vCPUs (AMD EPYC).", "r²SCAN single point, 74 runs: from 16 s (60 atoms, 30 k-points) to 95 s (100 atoms, 36 k-points) on 16 vCPUs (AMD EPYC), summing to 62 min.", "phono3py and FourPhonon, phonon Boltzmann transport with three-phonon scattering and randomly sampled four-phonon processes, after a fit of force constants to given forces (20 atoms, 405 three-phonon q-points): 11 min on 16 vCPUs (Intel Xeon).", "Together these used 19 vCPU-hours."]}}